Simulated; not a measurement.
{"formula": "Ni2RhIr3", "space_group": "C2/c", "property": "band gap", "method": {"name": "HSE06, without phonons or spin–orbit coupling", "program": "dft", "known_error": "In our tests HSE06 closed several narrow gaps, of up to 0.3 eV, and an optical one of 0.75 eV. A zero can also be false where the real crystal has a lower symmetry."}, "caution": "Some of these results are doubtful; see the notes after them.", "values": {"band_gap_eV": 0.0}, "structure": {"cell": {"a": 12.927, "b": 5.25, "c": 4.599, "beta": 90.38}, "sites": [["Ni", "8f", 0.1685, 0.1233, 0.0844], ["Rh", "4e", 0, 0.8754, 0.25], ["Ir", "4e", 0, 0.3709, 0.25], ["Ir", "8f", 0.1692, 0.3768, 0.5826]], "relaxed_in": "r²SCAN", "starting_structure": "a calculated one from the Alexandria database"}, "ground_state": {"method": "r²SCAN", "program": "dft", "energy_above_hull_meV_per_atom": 37, "band_gap_eV": 0.0, "band_gap_with_spin_orbit_eV": 0.0, "magnetic_order": "ferromagnetic", "kind_of_order_is_decided_in_this_method": false}, "notes_on_the_results": {"notes": ["Neither spin has a gap at the Fermi level in HSE06.", "The moments change markedly in HSE06: one on Ni is 1.17 μB, against 0.22 μB in r²SCAN.", "In a metal a hybrid usually overstates the moments of d electrons, so the larger moment needn't be the right one.", "The remaining notes are on the crystal's structure and ground state.", "The magnetic order is undecided, since the lowest states are too close to rank with confidence. DFT often gives a metal weak moments that the real one lacks, so this one's may not be real."]}, "run_times": {"this_property": ["HSE06 single point with band energies (12 atoms, 90 k-points, bands at 12 k-points, spin-polarised): 1.9 min on 16 vCPUs (AMD EPYC)."]}}